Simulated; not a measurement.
{"formula": "MnSn", "space_group": "P6/mmm", "property": "relaxed structure and formation energy", "method": {"name": "r²SCAN", "program": "dft", "known_error": "On magnetic metals in our tests, it missed measured formation enthalpies by 0.08 eV per atom and volumes by 2% on average. Its competing phases and elements may have used one too. Put on one zero, their energies agreed within 0.13 meV per atom in nine of ten, but about one magnetic run in fifty ended in another state."}, "notes": ["A learned potential took the relaxation's first steps, and DFT finished it. No distortion of lower symmetry was looked for, except any that an order of spins or orbitals brings, so the crystal may be unstable against one.", "The values with spin–orbit coupling rest on a further run, with no atom moved and the spins started along c. All the others leave it out.", "The hull is built from a list of measured and predicted phases of these elements, in the same method. Most of those were relaxed by a learned potential and then loosely by DFT, which in a few left the potential's cell as it was.", "In our tests the cohesive energies of 22 transition metals missed by 0.4 eV per atom on average, and a compound carries its elements' errors in proportion.", "The states at the Fermi level are averaged over about 0.1 eV.", "A label such as Sn1 counts that element's sites, in the structure's order.", "r²SCAN puts grey tin, the reference for Sn, about 0.1 eV per atom too far below white tin, the metal (against the real difference in Mehl et al., arXiv:2010.07168). So a metal's formation energy can be about 0.1 eV too high for each Sn atom, as our fit to measured intermetallics also finds, with a wide scatter. That changes its energy above the hull only where elemental Sn is a competing phase.", "r²SCAN can give a metal moments that are too large, or that the real one lacks, and can choose the wrong order.", "r²SCAN's large moments on Mn made several metals' volumes over 5% too large in our tests."], "caution": "Some of these results are doubtful; see the notes after them.", "values": {"formation_energy_eV_per_atom": -0.041, "energy_above_hull_meV_per_atom": 10, "cohesive_energy_eV_per_atom": 3.29, "band_gap_eV": 0.0, "states_at_fermi_level_per_eV_per_atom": 0.41, "unenhanced_sommerfeld_coefficient_mJ_per_K2_per_mol_of_atoms": 0.97, "density_g_per_cm3": 7.18, "volume_Å3_per_atom": 20.08, "magnetic_order": "antiferromagnetic", "kind_of_order_is_decided_in_this_method": true, "net_moment_μB_per_formula_unit": 0.0, "formation_energy_with_spin_orbit_eV_per_atom": -0.041, "band_gap_with_spin_orbit_eV": 0.0, "states_at_fermi_level_with_spin_orbit_per_eV_per_atom": 0.41, "dimensions_of_bonding": 3, "is_polar": false, "nearest_neighbours_Å": {"Mn–Mn": 2.76, "Mn–Sn": 2.76}, "neighbours": {"Mn": "4 Mn at 2.76 Å and 6 Sn (2 at 2.76 and 4 at 2.78 Å)", "Sn1": "6 Mn at 2.76 Å", "Sn2": "6 Mn at 2.78 Å and 3 Sn at 3.19 Å"}, "lowest_mixture_of_other_formulas": [{"formula": "Mn3Sn2", "space_group": "Pnma", "share_of_atoms": 0.833, "formation_energy_eV_per_atom": -0.062, "structure_is_from": "the Materials Project"}, {"formula": "Sn", "share_of_atoms": 0.167}], "energy_above_that_mixture_meV_per_atom": 10}, "structure": {"cell": {"a": 5.524, "c": 4.559}, "sites": [["Mn", "3f", 0.5, 0, 0], ["Sn", "1a", 0, 0, 0], ["Sn", "2d", "1/3", "2/3", 0.5]], "relaxed_in": "r²SCAN", "before_relaxation": {"source": "a calculated one from the Open Quantum Materials Database", "space_group": "P6/mmm", "cell": {"a": 5.384, "c": 4.474}, "sites": [["Mn", "3f", 0.5, 0, 0], ["Sn", "1a", 0, 0, 0], ["Sn", "2d", "1/3", "2/3", 0.5]]}}, "notes_on_the_results": {"notes": ["The formation energy is relative to antiferromagnetic δ-Mn (lower in r²SCAN than its usual form) and grey Sn.", "Another structure of this formula, one from the Materials Project in space group P6_3/mmc, lies 55 meV per atom above the crystal.", "The relaxed crystal is itself among the listed phases, one built by analogy with a form of FeSn.", "In its magnetic order, a distortion strains the crystal by up to 0.3% and shifts atoms by up to 0.05 Å, which is averaged out in the structure that is given."]}, "run_times": {"relaxation_and_ground_state": ["The learned potential PET-OMat, first guess at the structure, which DFT may not use (6 atoms): 8 s on 4 vCPUs (Intel Xeon).", "r²SCAN single point, 16 runs: from 4 s (6 atoms, 576 k-points, light settings) to 21 s (6 atoms, 576 k-points, spin-polarised, light settings) on 4 vCPUs (AMD EPYC), summing to 3.0 min.", "r²SCAN single point, 11 runs (12 atoms, spin-polarised): from 8 s (320 k-points, light settings) to 20 s (378 k-points) on 16 vCPUs (AMD EPYC), summing to 2.1 min.", "r²SCAN relaxation, 4 runs (spin-polarised): from 7 s (6 atoms, 392 k-points, 5 steps) to 27 s (12 atoms, 180 k-points, 6 steps) on 16 vCPUs (AMD EPYC), summing to 61 s.", "r²SCAN single point with band energies (12 atoms, 378 k-points, bands at 192 k-points, spin-polarised): 54 s on 16 vCPUs (AMD EPYC).", "r²SCAN single point with density of states (12 atoms, 96 k-points, 768-point k-mesh for the density of states, spin-polarised): 21 s on 16 vCPUs (AMD EPYC).", "r²SCAN+SOC single point with density of states (12 atoms, 96 k-points, 768-point k-mesh for the density of states): 4.1 min on 16 vCPUs (AMD EPYC).", "Together these used 2.5 vCPU-hours."]}}